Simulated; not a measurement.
{"formula": "BaCdPuO5", "space_group": "C2/c", "property": "effective masses", "method": {"name": "r²SCAN without spin–orbit coupling or phonons, as the bare bands' conductivity masses, averaged over each edge's carriers at 300 K", "program": "The DFT code and BoltzTraP2 26.3.1"}, "notes": ["A carrier's mass is the harmonic mean over directions.", "The distance to the next band is the least at one k-point, among the states within 0.1 eV of the edge.", "The masses are averaged over magnetic domains.", "The moments are held in their order, which a real crystal may have lost at 300 K. Another order, even of nearly the same energy, can halve or double a heavy mass.", "Values are capped at 50 mₑ. A heavier mass is only rough, and the interpolation's noise can make it far too light.", "In reality an actinide's 5f bands are much changed by spin–orbit coupling and by correlation, which are left out, so the figures for any edge that is made of them are only a rough guide.", "The remaining notes are on the crystal's structure and ground state.", "A partly filled 5f shell has several states in r²SCAN, and a calculation can end in one that is up to 0.1 eV per atom above the lowest, with another gap and another ranking of the magnetic orders.", "r²SCAN puts the filled 5f levels of plutonium too high and the empty ones too low, so the real gap may be much wider than r²SCAN's, as it was by 1.5 to 2 eV in our tests of three dioxides.", "With spin–orbit coupling a gap in r²SCAN is usually too narrow, so it needn't be nearer the real one than the gap without.", "r²SCAN can choose the wrong magnetic order, or give one to a crystal that really has none."], "caution": "Some of these results are doubtful; see the notes after them.", "structure": {"cell": {"a": 7.645, "b": 10.089, "c": 8.218, "beta": 116.98}, "sites": [["Ba", "4e", 0, 0.0685, 0.25], ["Cd", "4e", 0, 0.455, 0.25], ["Pu", "4c", 0.25, 0.25, 0], ["O", "4e", 0, 0.7997, 0.25], ["O", "8f", 0.0754, 0.297, 0.1053], ["O", "8f", 0.2326, 0.0519, 0.0757]], "relaxed_in": "r²SCAN", "starting_structure": "a calculated one from the Alexandria database"}, "values": {"electron_mass_mₑ": 10, "electron_masses_by_direction_mₑ": {"at 5° from [101]": 6.2, "along b": 11, "at 10° from [10−1]": 24}, "electron_density_of_states_mass_mₑ": 6.9, "effective_density_of_conduction_states_at_300_K_per_cm3": 4.6e+20, "distance_to_the_next_conduction_band_of_its_spin_eV": 0.01, "hole_mass_mₑ": 21, "hole_masses_by_direction_mₑ": {"at 5° from [101]": 13, "along b": 23, "along [10−1]": "over 50"}, "hole_density_of_states_mass_mₑ": 11, "effective_density_of_valence_states_at_300_K_per_cm3": 9e+20, "distance_to_the_next_valence_band_of_its_spin_eV": 0.02}, "ground_state": {"method": "r²SCAN", "program": "dft", "energy_above_hull_meV_per_atom": 95, "magnetic_order": "antiferromagnetic"}, "notes_on_the_results": {"notes": ["Holes: 12.7 mₑ at 5° from [101], 22.8 along b and 52 along [10−1], with a harmonic mean of 21.2. Their density-of-states mass, with all bands and valleys, is 10.8 mₑ. At the edge's own wavevector, the next band of its spin lies 0.08 eV lower. Among the states within 0.1 eV of the edge, that vertical distance falls to about 0.02 eV.", "HSE06 puts a band edge in another valley, so the masses may differ from these.", "The gap of these bands, 0.95 eV, is well under HSE06's, 2.55, so their edges may be other states than the real ones, or have other shapes.", "The magnetic cell is twice as large as the crystal's primitive cell. That folds the bands, so the next band can be the same one, brought from another wavevector.", "The remaining notes are on the crystal's structure and ground state.", "The ground state's moments on plutonium are the spins alone, without the orbital moments that spin–orbit coupling brings. The real moments on plutonium, and their order, may be quite different, or they may vanish.", "The ground state's band edges weren't searched for again with spin–orbit coupling, so its gap with that may be too wide."], "on_the_method": {"known_error": "We have no test on magnets or on bands as narrow as its electrons' and holes', whose masses depend strongly on the functional, and whose real carriers often hop as small polarons."}}, "run_times": {"this_property": ["r²SCAN single point with band energies, 5 runs (32 atoms, 90 k-points, spin-polarised): from 2.8 min (bands at 1 k-point) to 10 min (bands at 320 k-points) on 16 vCPUs (Intel Xeon), summing to 35 min.", "BoltzTraP2, band interpolation and Boltzmann transport (32 atoms, 14 bands, 267 irreducible k-points): 3 s on 4 vCPUs (AMD EPYC).", "Together these used 9.3 vCPU-hours."]}}